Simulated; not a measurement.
{"material": "Fm-3m TaC(100) on P6₃/mcm Ti₅Si₃(10-10)", "family": "joints between two conductors", "design": {"substrate": "Ti5Si3", "film": "TaC", "fit": 1}, "method": "One abrupt interface between two stoichiometric slabs in vacuum, at 0 K, with the film strained to the substrate. Indices are on the axes of each space group's standard setting. Each crystal was relaxed beforehand in r²SCAN+rVV10 in VASP. The learned potential PET-MAD ranked its faces and endings, and with D3 chose the arrangement, and but for magnetic metals and some other magnets set the film's thinning and inner displacements and each slab's far face, which DFT holds as they are. r²SCAN+rVV10 in our DFT code (PAW, 480 eV, dipole correction) relaxed up to 6 Å on each side of the interface, and the same atoms of each slab alone, for up to three pairs of endings. The values are those of the pair with the highest work of separation less the cost of its two cuts, which is the potential's less what the bare slabs gain in DFT.", "check_against_measurements": {"summary": "The works were compared with published values for 30 pairs. The 6 pairs of solid elements, whose values rest on estimated surface energies, were 0.27 J/m² off (root mean square), but the 24 of a metal on a carbide, nitride or boride, mostly measured as liquid drops and then raised by 28% (the median by which the solid metals' calculated surface energies exceed their liquids' measured surface tensions), were 1.3 J/m² too high on average, and their differences hardly beat predicting none (1.15 against 1.26 J/m²). The work functions of 41 faces, nearly all of elements, were 0.31 eV off, and 0.11 eV too low on average. Works between other compounds, and the distance, are unchecked. About a fifth of the library was added after this comparison: most of its magnets, ordered alloys and semimetals, every crystal of over 24 atoms, and those with Pr, Nd or a noble gas.", "properties": {"work of separation": {"bar": "missed, with an error in a change of 1.18 J/m², against a bar of 0.45 and 1.44 for predicting no change", "least_change_taken_as_resolved": "1.45 J/m²"}, "contact potential": {"bar": "missed, with an error in a change of 0.41 eV, against a bar of 0.30 and 0.82 for predicting no change", "least_change_taken_as_resolved": "0.45 eV"}}}, "warnings": ["Nothing tests how far the two crystals would react in time, or whether this interface could be grown. Other faces, endings or oxygen contents can give very different values."], "substrate": {"formula": "Ti5Si3", "space_group": "P6_3/mcm", "lattice_lengths_A": [7.44, 7.44, 5.104], "face": "(10-10)", "cells_in_the_ending": 1, "outer_planes_before_relaxing": "Ti₂, Ti₂ at 0.5 Å, Si₂ at 0.9 Å, Si₂ at 2.3 Å", "on_the_relaxed_bare_face": "each element's outermost atom lies at a depth of 0.0 Å for Ti and 0.6 Å for Si", "bare_work_function_eV": 3.66}, "film": {"formula": "TaC", "space_group": "Fm-3m", "lattice_lengths_A": [4.455, 4.455, 4.455], "face": "(100)", "cells_in_the_ending": 1, "outer_planes_before_relaxing": "TaC, TaC at 2.2 Å", "on_the_relaxed_bare_face": "each element's outermost atom lies at a depth of 0.0 Å for C and 0.2 Å for Ta", "note": "The lattice lengths are the unstrained crystal's, and the bare levels the strained film's.", "bare_work_function_eV": 3.65}, "fit": "12 cells of TaC(100) on 3 of Ti₅Si₃(10-10), with [011] along [1-213], in 113.9 Å² and 240 atoms; the film is strained by +0.6% and −4.9% in the plane and +0.6% along its normal", "values": {"work_of_separation_J_per_m2": 3.65, "shortest_distance_across_A": 2.08, "contact_potential_eV": -0.01}, "standard_errors": {}, "definitions": {"work_of_separation_J_per_m2": "The energy to part the interface into two relaxed slabs, with the film still strained.", "shortest_distance_across_A": "The shortest distance between an atom of the substrate and one of the film.", "contact_potential_eV": "The film's work function less the substrate's, on the bare faces that join."}, "search": ["the learned potential PET-MAD, with D3's dispersion, relaxed 30 placings of 3 pairs of endings, and has a work of separation of 3.85 J/m² for this one", "Ti₅Si₃ ends, before relaxing and in one cell of its face, in Ti₂, Ti₂ at 0.5 Å, Si₂ at 0.9 Å, Si₂ at 2.3 Å", "TaC ends, before relaxing and in one cell of its face, in TaC, TaC at 2.2 Å"], "other_endings": ["in the same DFT with Ti₅Si₃ ending in Si₂, Ti₂ at 0.4 Å, Ti₂ at 0.9 Å, Ti₂Si₂ at 2.5 Å, which ranks 1.21 J/m² behind: contact potential −1.01 eV and work of separation 2.42 J/m², with a bare work function of 4.66 eV for Ti₅Si₃ and C–Si nearest across (its joined cell's furthest atom, of C, moved 0.97 Å)", "in the same DFT with Ti₅Si₃ ending in Ti₂Si₂, Ti₂ at 1.6 Å, Ti₂ at 2.1 Å, Si₂ at 2.5 Å, which ranks 1.25 J/m² behind: contact potential −0.33 eV and work of separation 2.40 J/m², with a bare work function of 3.98 eV for Ti₅Si₃ and C–Si nearest across (its joined cell's furthest atom, of Ti, moved 0.54 Å)"], "bonding": "shortest distance across 2.08 Å (C–Ti, the film's atom first); contacts within 1.17 times their covalent radii and 0.7 Å of both atoms' shortest: C–Ti 12.3 per nm² at 2.08–2.57 Å, Ta–Ti 7.9 per nm² at 2.72–2.93 Å, Ta–Si 5.3 per nm² at 2.89–3.22 Å", "structure": {"cell_A": [[5.104, 7.44, 0.0], [-10.207, 7.44, 0.0], [0.0, 0.0, 38.4]], "symbols": "Ti Ti Si Si Ti Ti Ti Ti Si Si Si Si Ti Ti Ti Ti Ti Ti Si Si Ti Ti Ti Ti Si Si Si Si Ti Ti Ti Ti Ti Ti Si Si Ti Ti Ti Ti Si Si Si Si Ti Ti Ti Ti Ti Ti Si Si Ti Ti Ti Ti Si Si Si Si Ti Ti Ti Ti Ti Ti Si Si Ti Ti Ti Ti Si Si Si Si Ti Ti Ti Ti Ti Ti Si Si Ti Ti Ti Ti Si Si Si Si Ti Ti Ti Ti Ta C Ta C Ta C Ta C Ta C Ta C Ta C Ta C Ta C Ta C Ta C Ta C Ta C Ta C Ta C Ta C Ta C Ta C Ta C Ta C Ta C Ta C Ta C Ta C Ta C Ta C Ta C Ta C Ta C Ta C Ta C Ta C Ta C Ta C Ta C Ta C Ta C Ta C Ta C Ta C Ta C Ta C Ta C Ta C Ta C Ta C Ta C Ta C Ta C Ta C Ta C Ta C Ta C Ta C Ta C Ta C Ta C Ta C Ta C Ta C Ta C Ta C Ta C Ta C Ta C Ta C Ta C Ta C Ta C Ta C Ta C Ta C", "substrate_atoms": 96, "positions_from_the_learned_potential_A": [[-1.28, 9.36, 7.07], [-3.82, 12.97, 7.07], [-1.27, 11.97, 6.97], [-3.84, 10.36, 6.96], [-6.38, 6.5, 8.55], [-3.83, 8.38, 8.55], [-5.1, 11.16, 9.12], [-2.55, 11.16, 9.11], [-3.83, 13.43, 9.5], [-1.28, 8.89, 9.5], [-6.38, 5.18, 10.87], [-3.83, 9.69, 10.87], [5.1, 7.44, 11.27], [-7.65, 7.44, 11.27], [-3.83, 12.09, 11.78], [-1.28, 10.23, 11.78], [-6.38, 5.56, 13.4], [-3.8, 9.28, 13.35], [-1.24, 8.22, 13.4], [-8.95, 6.64, 13.35], [-1.22, 10.24, 14.96], [-3.81, 12.08, 14.88], [-5.12, 7.49, 15.5], [-2.57, 7.41, 15.51], [-3.63, 9.71, 15.82], [-6.37, 5.13, 15.93], [-1.48, 8.97, 17.27], [-3.67, 13.44, 17.22], [-5.1, 11.16, 17.18], [-2.65, 11.25, 17.95], [-4.12, 8.58, 18.05], [-6.38, 6.5, 18.07], [-6.39, 9.36, 7.07], [1.28, 5.53, 7.07], [-6.37, 11.97, 6.97], [1.26, 2.92, 6.96], [3.83, 6.5, 8.55], [-8.93, 8.38, 8.55], [-0.0, 3.72, 9.12], [2.55, 3.72, 9.11], [1.28, 5.99, 9.5], [-6.38, 8.89, 9.5], [-6.38, 12.62, 10.87], [1.28, 2.25, 10.87], [-0.0, 7.44, 11.27], [2.55, 7.44, 11.27], [1.28, 4.65, 11.78], [-6.38, 10.23, 11.78], [3.8, 5.6, 13.35], [1.27, 1.88, 13.41], [-6.36, 8.24, 13.35], [1.24, 6.66, 13.4], [-6.4, 10.24, 14.88], [1.22, 4.64, 14.95], [-5.08, 14.83, 15.5], [-7.65, 7.44, 15.42], [1.27, 2.31, 15.93], [-6.57, 12.61, 15.81], [-6.53, 8.88, 17.22], [1.49, 5.91, 17.26], [-0.04, 3.86, 17.88], [-7.56, 11.07, 17.95], [-8.93, 8.38, 18.07], [4.13, 6.31, 18.05], [-1.28, 1.92, 7.07], [-3.82, 5.53, 7.07], [-1.27, 4.53, 6.97], [-3.84, 2.92, 6.96], [-1.27, 6.5, 8.55], [1.27, 8.38, 8.55], [-0.0, 11.16, 9.12], [-2.55, 3.72, 9.11], [-3.83, 5.99, 9.5], [-1.28, 1.45, 9.5], [-1.28, 5.18, 10.87], [1.28, 9.69, 10.87], [-5.1, 7.44, 11.27], [-2.55, 7.44, 11.27], [-3.83, 4.65, 11.78], [-1.28, 2.79, 11.78], [-1.29, 5.54, 13.42], [1.29, 9.34, 13.42], [3.84, 8.27, 13.39], [-3.84, 6.62, 13.39], [-1.28, 2.78, 15.05], [-3.83, 4.66, 15.04], [0.0, 7.44, 15.63], [2.57, 7.47, 15.51], [1.28, 9.72, 15.96], [-1.28, 5.15, 15.96], [-1.2, 1.39, 17.33], [-3.9, 6.05, 17.32], [0.04, 11.02, 17.88], [-2.55, 3.72, 17.82], [1.4, 8.28, 18.14], [-1.39, 6.6, 18.15], [-7.23, 10.85, 31.19], [-6.81, 8.68, 31.44], [0.84, 3.1, 29.04], [-7.24, 10.85, 29.12], [-7.23, 10.84, 26.86], [2.55, 5.57, 26.86], [0.87, 3.08, 24.64], [-7.23, 10.84, 24.59], [-7.21, 10.85, 22.3], [0.86, 3.08, 22.44], [0.83, 3.08, 20.32], [-7.28, 10.89, 20.07], [-4.68, 8.99, 31.19], [-4.25, 6.82, 31.44], [-6.81, 8.68, 29.04], [-4.69, 8.99, 29.12], [-4.68, 8.98, 26.86], [-5.11, 11.15, 26.86], [-6.8, 8.68, 24.64], [-4.69, 9.0, 24.58], [-4.66, 8.98, 22.24], [-6.8, 8.69, 22.32], [-6.76, 8.72, 20.05], [-4.59, 8.93, 20.08], [-2.13, 7.13, 31.19], [-1.7, 4.96, 31.44], [-4.26, 6.82, 29.04], [-2.13, 7.13, 29.12], [-2.13, 7.12, 26.86], [-2.56, 9.29, 26.86], [-4.28, 6.85, 24.64], [-2.14, 7.13, 24.63], [-2.15, 7.12, 22.38], [-4.27, 6.81, 22.39], [-4.19, 6.71, 20.18], [-2.07, 7.06, 20.14], [0.42, 5.27, 31.19], [0.85, 3.1, 31.44], [-1.71, 4.96, 29.04], [0.42, 5.27, 29.12], [0.42, 5.26, 26.86], [-0.01, 7.43, 26.86], [-1.71, 4.96, 24.65], [0.43, 5.26, 24.63], [0.42, 5.24, 22.42], [-1.72, 4.95, 22.47], [-1.74, 4.92, 20.35], [0.3, 5.28, 19.97], [-5.53, 13.33, 31.19], [-5.11, 11.16, 31.44], [2.55, 5.58, 29.04], [-5.54, 13.33, 29.12], [-5.53, 13.32, 26.86], [4.25, 8.05, 26.86], [2.56, 5.57, 24.63], [-5.53, 13.32, 24.58], [-5.55, 13.34, 22.24], [2.53, 5.58, 22.38], [2.4, 5.62, 20.18], [-5.63, 13.39, 20.08], [-2.98, 11.47, 31.19], [-2.55, 9.3, 31.44], [-5.11, 11.16, 29.04], [-2.98, 11.47, 29.12], [-2.98, 11.46, 26.86], [-3.41, 13.63, 26.86], [-5.11, 11.16, 24.64], [-2.99, 11.47, 24.59], [-3.0, 11.47, 22.31], [-5.11, 11.16, 22.27], [-5.1, 11.16, 20.02], [-2.93, 11.43, 20.07], [-0.43, 9.61, 31.19], [-0.0, 7.44, 31.44], [-2.56, 9.3, 29.04], [-0.43, 9.61, 29.12], [-0.43, 9.6, 26.86], [-0.86, 11.77, 26.86], [-2.57, 9.31, 24.63], [-0.44, 9.61, 24.63], [-0.42, 9.64, 22.42], [-2.55, 9.29, 22.38], [-2.41, 9.26, 20.18], [-0.31, 9.61, 19.98], [2.12, 7.75, 31.19], [2.55, 5.58, 31.44], [-0.01, 7.44, 29.04], [2.12, 7.75, 29.12], [2.12, 7.74, 26.86], [1.7, 9.91, 26.86], [-0.01, 7.44, 24.67], [2.13, 7.74, 24.63], [2.14, 7.76, 22.39], [-0.01, 7.44, 22.5], [-0.0, 7.44, 20.43], [2.06, 7.82, 20.14], [-8.93, 8.37, 31.19], [-3.4, 13.64, 31.44], [4.25, 8.06, 29.04], [-8.94, 8.37, 29.12], [-8.94, 8.36, 26.86], [0.84, 3.09, 26.86], [4.27, 8.03, 24.64], [-8.93, 8.36, 24.6], [-8.92, 8.35, 22.31], [-0.85, 0.62, 22.39], [-0.92, 0.74, 20.18], [-8.94, 8.36, 20.13], [-6.38, 6.51, 31.19], [-0.85, 11.78, 31.44], [-3.41, 13.64, 29.04], [-6.39, 6.51, 29.12], [-6.38, 6.5, 26.86], [-6.81, 8.67, 26.86], [-3.41, 13.63, 24.64], [-6.4, 6.52, 24.6], [-6.4, 6.53, 22.32], [-3.42, 13.63, 22.32], [-3.46, 13.6, 20.05], [-6.38, 6.52, 20.13], [-3.83, 4.65, 31.19], [1.7, 9.92, 31.44], [-0.86, 11.78, 29.04], [-3.84, 4.65, 29.12], [-3.83, 4.64, 26.86], [-4.26, 6.81, 26.86], [-0.88, 11.8, 24.64], [-3.84, 4.65, 24.65], [-3.84, 4.65, 22.49], [-5.97, 4.35, 22.44], [-5.94, 4.37, 20.32], [-3.82, 4.58, 19.56], [-1.28, 2.79, 31.19], [4.25, 8.06, 31.44], [1.7, 9.92, 29.04], [-1.28, 2.79, 29.12], [-1.28, 2.78, 26.86], [-1.71, 4.95, 26.86], [1.69, 9.91, 24.65], [-1.27, 2.78, 24.64], [-1.27, 2.78, 22.49], [-3.4, 2.49, 22.47], [-3.37, 2.52, 20.35], [-1.28, 2.86, 19.57]], "relaxed_positions_A": [[-1.28, 9.36, 7.07], [-3.82, 12.97, 7.07], [-1.27, 11.97, 6.97], [-3.84, 10.36, 6.96], [-6.38, 6.5, 8.55], [-3.83, 8.38, 8.55], [-5.1, 11.16, 9.12], [-2.55, 11.16, 9.11], [-3.83, 13.43, 9.5], [-1.28, 8.89, 9.5], [-6.38, 5.18, 10.87], [-3.83, 9.69, 10.87], [5.1, 7.44, 11.27], [-7.65, 7.44, 11.27], [-3.83, 12.09, 11.78], [-1.28, 10.23, 11.78], [-6.39, 5.57, 13.42], [-3.79, 9.29, 13.38], [-1.23, 8.23, 13.42], [-8.95, 6.64, 13.38], [-1.2, 10.25, 14.96], [-3.82, 12.09, 14.94], [-5.12, 7.51, 15.57], [-2.56, 7.42, 15.54], [-3.61, 9.71, 15.87], [-6.38, 5.15, 15.96], [-1.47, 8.99, 17.28], [-3.67, 13.43, 17.3], [-5.1, 11.16, 17.24], [-2.65, 11.24, 18.04], [-4.08, 8.56, 18.14], [-6.37, 6.5, 18.14], [-6.39, 9.36, 7.07], [1.28, 5.53, 7.07], [-6.37, 11.97, 6.97], [1.26, 2.92, 6.96], [3.83, 6.5, 8.55], [-8.93, 8.38, 8.55], [-0.0, 3.72, 9.12], [2.55, 3.72, 9.11], [1.28, 5.99, 9.5], [-6.38, 8.89, 9.5], [-6.38, 12.62, 10.87], [1.28, 2.25, 10.87], [-0.0, 7.44, 11.27], [2.55, 7.44, 11.27], [1.28, 4.65, 11.78], [-6.38, 10.23, 11.78], [3.79, 5.59, 13.38], [1.29, 1.87, 13.42], [-6.36, 8.24, 13.38], [1.23, 6.65, 13.42], [-6.39, 10.23, 14.94], [1.2, 4.63, 14.96], [-5.09, 14.81, 15.56], [-7.66, 7.44, 15.48], [1.28, 2.29, 15.96], [-6.59, 12.61, 15.87], [-6.54, 8.89, 17.3], [1.47, 5.89, 17.28], [-0.06, 3.82, 17.92], [-7.56, 11.08, 18.04], [-8.94, 8.38, 18.14], [4.08, 6.32, 18.14], [-1.28, 1.92, 7.07], [-3.82, 5.53, 7.07], [-1.27, 4.53, 6.97], [-3.84, 2.92, 6.96], [-1.27, 6.5, 8.55], [1.27, 8.38, 8.55], [-0.0, 11.16, 9.12], [-2.55, 3.72, 9.11], [-3.83, 5.99, 9.5], [-1.28, 1.45, 9.5], [-1.28, 5.18, 10.87], [1.28, 9.69, 10.87], [-5.1, 7.44, 11.27], [-2.55, 7.44, 11.27], [-3.83, 4.65, 11.78], [-1.28, 2.79, 11.78], [-1.3, 5.55, 13.43], [1.3, 9.33, 13.43], [3.85, 8.26, 13.41], [-3.85, 6.62, 13.41], [-1.28, 2.78, 15.06], [-3.82, 4.66, 15.06], [-0.0, 7.44, 15.67], [2.56, 7.46, 15.54], [1.29, 9.74, 15.98], [-1.29, 5.14, 15.98], [-1.24, 1.39, 17.34], [-3.87, 6.05, 17.34], [0.06, 11.06, 17.92], [-2.55, 3.72, 17.88], [1.31, 8.31, 18.16], [-1.31, 6.57, 18.16], [-7.23, 10.86, 31.29], [-6.8, 8.69, 31.53], [0.85, 3.1, 29.14], [-7.24, 10.85, 29.22], [-7.23, 10.85, 26.96], [2.55, 5.58, 26.96], [0.87, 3.09, 24.7], [-7.22, 10.85, 24.71], [-7.21, 10.85, 22.43], [0.86, 3.09, 22.52], [0.84, 3.11, 20.39], [-7.27, 10.89, 20.16], [-4.68, 9.0, 31.29], [-4.25, 6.83, 31.53], [-6.81, 8.68, 29.14], [-4.68, 8.99, 29.22], [-4.68, 8.99, 26.96], [-5.11, 11.16, 26.96], [-6.81, 8.69, 24.72], [-4.68, 8.99, 24.71], [-4.68, 9.0, 22.39], [-6.8, 8.68, 22.43], [-6.77, 8.69, 20.17], [-4.59, 8.94, 20.18], [-2.13, 7.14, 31.29], [-1.7, 4.97, 31.53], [-4.26, 6.82, 29.14], [-2.13, 7.13, 29.22], [-2.13, 7.13, 26.96], [-2.56, 9.3, 26.96], [-4.27, 6.84, 24.69], [-2.14, 7.14, 24.74], [-2.14, 7.12, 22.5], [-4.27, 6.83, 22.48], [-4.2, 6.69, 20.32], [-2.09, 7.08, 20.16], [0.43, 5.28, 31.29], [0.85, 3.11, 31.53], [-1.71, 4.96, 29.14], [0.42, 5.27, 29.22], [0.42, 5.27, 26.96], [-0.0, 7.44, 26.96], [-1.7, 4.97, 24.71], [0.43, 5.27, 24.74], [0.41, 5.25, 22.54], [-1.71, 4.96, 22.54], [-1.72, 4.94, 20.42], [0.33, 5.29, 19.98], [-5.53, 13.34, 31.29], [-5.1, 11.17, 31.53], [2.55, 5.58, 29.14], [-5.53, 13.33, 29.22], [-5.53, 13.33, 26.96], [4.25, 8.06, 26.96], [2.56, 5.57, 24.69], [-5.53, 13.33, 24.71], [-5.53, 13.32, 22.39], [2.55, 5.59, 22.49], [2.41, 5.63, 20.34], [-5.62, 13.39, 20.18], [-2.98, 11.48, 31.29], [-2.55, 9.31, 31.53], [-5.11, 11.16, 29.14], [-2.98, 11.47, 29.22], [-2.98, 11.47, 26.96], [-3.41, 13.64, 26.96], [-5.11, 11.16, 24.72], [-2.99, 11.47, 24.71], [-3.01, 11.48, 22.43], [-5.11, 11.16, 22.38], [-5.11, 11.16, 20.1], [-2.94, 11.43, 20.16], [-0.43, 9.62, 31.29], [0.0, 7.45, 31.53], [-2.56, 9.3, 29.14], [-0.43, 9.61, 29.22], [-0.43, 9.61, 26.96], [-0.85, 11.78, 26.96], [-2.57, 9.32, 24.69], [-0.43, 9.62, 24.74], [-0.41, 9.64, 22.54], [-2.55, 9.29, 22.49], [-2.42, 9.26, 20.35], [-0.33, 9.6, 19.99], [2.13, 7.76, 31.29], [2.55, 5.59, 31.53], [-0.0, 7.44, 29.14], [2.12, 7.75, 29.22], [2.12, 7.75, 26.96], [1.7, 9.92, 26.96], [-0.0, 7.44, 24.71], [2.13, 7.75, 24.74], [2.14, 7.77, 22.5], [-0.0, 7.44, 22.56], [-0.0, 7.44, 20.49], [2.08, 7.8, 20.16], [-8.93, 8.38, 31.29], [-3.4, 13.65, 31.53], [4.25, 8.06, 29.14], [-8.94, 8.37, 29.22], [-8.93, 8.37, 26.96], [0.85, 3.1, 26.96], [4.26, 8.04, 24.69], [-8.93, 8.37, 24.72], [-8.92, 8.36, 22.42], [-0.84, 0.61, 22.48], [-0.91, 0.76, 20.31], [-8.94, 8.39, 20.22], [-6.38, 6.52, 31.29], [-0.85, 11.79, 31.53], [-3.41, 13.64, 29.14], [-6.39, 6.51, 29.22], [-6.38, 6.51, 26.96], [-6.81, 8.68, 26.96], [-3.41, 13.64, 24.72], [-6.39, 6.52, 24.72], [-6.39, 6.52, 22.42], [-3.41, 13.65, 22.43], [-3.44, 13.63, 20.17], [-6.38, 6.49, 20.22], [-3.83, 4.66, 31.29], [1.7, 9.93, 31.53], [-0.85, 11.78, 29.14], [-3.83, 4.65, 29.22], [-3.83, 4.65, 26.96], [-4.26, 6.82, 26.96], [-0.87, 11.8, 24.7], [-3.84, 4.66, 24.74], [-3.83, 4.64, 22.55], [-5.97, 4.35, 22.52], [-5.95, 4.34, 20.39], [-3.81, 4.55, 19.78], [-1.28, 2.8, 31.29], [4.25, 8.07, 31.53], [1.7, 9.92, 29.14], [-1.28, 2.79, 29.22], [-1.28, 2.79, 26.96], [-1.7, 4.96, 26.96], [1.7, 9.91, 24.71], [-1.27, 2.79, 24.74], [-1.28, 2.8, 22.54], [-3.4, 2.48, 22.54], [-3.39, 2.51, 20.42], [-1.29, 2.89, 19.79]], "largest_force_eV_per_A": 0.055}, "run_times": ["structure search with the learned potential PET-MAD and D3 (240 atoms): 408 s on 16 vCPUs (AMD EPYC).", "r²SCAN+rVV10 relaxation of a slab in our DFT code, 8 runs (96 to 240 atoms): 48 to 2,724 s each on 16 vCPUs (AMD EPYC, Intel Xeon).", "r²SCAN+rVV10 single point of a slab in our DFT code, 3 runs (240 atoms): 306 to 477 s each on 60 vCPUs (AMD EPYC, Intel Xeon).", "r²SCAN+rVV10 single point of a slab in our DFT code, 4 runs (96 to 144 atoms): 54 to 174 s each on 16 vCPUs (AMD EPYC)."]}